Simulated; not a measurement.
{"formula": "RbPt2Se3", "space_group": "R-3m", "property": "band gap under pressure", "method": {"name": "r²SCAN+rVV10, from cells of slightly less and more volume with the shape and atoms relaxed, at 0 K", "program": "dft", "known_error": "In our tests of r²SCAN on nine mostly stiff crystals without moments, the gap's dE/d ln V was on average 1.0 eV from the measured one and its dE/dP 7 meV per GPa, though a soft crystal's error per GPa can be many times that."}, "notes": ["The slopes leave out spin–orbit coupling, which can change them.", "The remaining notes are on the crystal's structure and ground state.", "The gap in r²SCAN+rVV10 is typically 20 to 30% too narrow, by our tests.", "With spin–orbit coupling a gap in r²SCAN+rVV10 is usually too narrow, so it needn't be nearer the real one than the gap without."], "values": {"gap_slope_with_pressure_meV_per_GPa": -59.5, "gap_slope_with_log_volume_eV": 1.75, "least_direct_gap_slope_with_log_volume_eV": 1.75, "hydrostatic_bulk_modulus_GPa": 29.4}, "structure": {"cell": {"a": 7.387, "c": 19.98}, "sites": [["Rb", "6c", 0, 0, 0.1999], ["Pt", "3a", 0, 0, 0], ["Pt", "9e", 0.5, 0, 0], ["Se", "18h", 0.1626, 0.8374, 0.6038]], "relaxed_in": "r²SCAN+rVV10", "starting_structure": "a calculated one from the Materials Project"}, "ground_state": {"method": "r²SCAN+rVV10", "program": "dft", "energy_above_hull_meV_per_atom": 0, "band_gap_eV": 1.12, "band_gap_with_spin_orbit_eV": 0.96, "magnetic_order": "none"}, "notes_on_the_results": {"notes": ["With 2% less and more volume (steps of 0.02 in ln V), and the shape and atoms relaxed, the pressure changes by +0.62 and −0.56 GPa, which is a bulk modulus of 29.4 GPa. Each 1% of volume changes a by 0.14% and c by 0.73%.", "The r²SCAN+rVV10 gap changes by −38 meV when squeezed and by +32 meV when stretched, so dE/d ln V is 1.75 eV and dE/dP is −59.5 meV per GPa.", "The gap stays direct, so the least direct gap has nearly the same slope."]}, "run_times": {"this_property": ["r²SCAN+rVV10 relaxation in a fixed cell, 5 runs (12 atoms, 5×5×5 k-mesh): from 12 s (3 steps) to 15 s (2 steps) on 16 vCPUs (AMD EPYC), summing to 68 s.", "r²SCAN+rVV10 single point with band energies, 3 runs (12 atoms, 3×3×3 k-mesh, bands at 14 k-points): 9 to 11 s each on 4 vCPUs (AMD EPYC), summing to 31 s.", "Together these used 20 vCPU-minutes."]}}